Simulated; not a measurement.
{"what": "Modifying a surface, as before an etch: added O, on bare Rh(111)", "coverage": "3 O atoms in the cell, which is 4.0 per nm², or 1/4 for each (1×1) cell of the unreconstructed face", "series": "The coverage changes, through 1, 3, 4, 6, 9, 12 and 18 in the cell.", "method": "Plane-wave PAW DFT in our DFT code, with a smooth cutoff centred on 570 eV, a shifted 4×4 mesh, a dipole correction, and Gaussian smearing of 0.2 eV, extrapolated to zero. Slabs and gases were relaxed in r²SCAN+rVV10. RPBE and rev-vdW-DF2 are single points on the r²SCAN+rVV10 structures and lattice, and of those only rev-vdW-DF2 has dispersion. The cell keeps the untreated lattice, so a modified layer can be strained. Energies have no zero-point, thermal or spin–orbit terms, and none is a barrier. Each slab's energy had a search for lower electronic states, spin-polarised ones included. Each gas is the lowest of a few shapes, in each functional's own lowest spin, which needn't be the measured ground state.", "starting_surface": "Rh₆₀, over 74.6 Å². The slab was cut from the bulk crystal, with 5 atomic layers. The lowest 2 are held at the bulk's places.", "search": "Basin hopping with short anneals, on the learned potentials PET-MAD-XS and PET-MAD-S (1.6), which have no spin, tried 8,616 structures, with the added atoms on the surface, in its bonds and beneath it. The lowest structures with other added elements were also tried here, first on a learned potential. The surface's own atoms could move, but none was added or lost. A structure didn't count if a molecule had come off, if two like added atoms had bonded, if one lay among the held atoms, or if it stood over 6 Å above the starting top. DFT calculated 14 of them, among them 1 with the fcc and hcp hollows swapped, and relaxed 5, with PET-MAD-S choosing the optimiser's steps. 3 others went uncalculated, for want of time. The lowest in this cell needn't be the real surface's form, nor one that it can reach.", "known_errors": "This kind's check against measurements passed for structures, and missed for energies and levels. In r²SCAN+rVV10, 25 bond lengths of adatoms on metals, Si and Ge were off by a mean 1.3% (0.03 Å), and the commonest site was right in all 30 layers, though for I on Ni(100) the lowest structure was a rebuilt one, and not the measured overlayer. It overbound H, O, Cl and I on metals by a mean 12% of the bond to the free atom (0.41 eV in 14 cases, against a mark of 8%), and by 28% in the four with a halogen. On those 14, rev-vdW-DF2 erred by 12% and RPBE by 5%. They take the lowest calculated coverage, which can be below the measured one. In r²SCAN+rVV10, eight changes of a work function, ionisation energy or electron affinity were off by a mean 38% (0.51 eV, against a mark of 25%), and 11 of 12 measured signs were right. The largest error was 87% (2.6 eV), for O on diamond, where the search found a rebuilt layer that the real surface needn't have. Against nine measured enthalpies of reactions among main-group gases, the bare electronic energies were off by a mean 2% (0.16 eV) in r²SCAN+rVV10, 8% in RPBE, 5% in rev-vdW-DF2 and 2% in HSE06. Against four of tungsten's fluorides, which also lack spin–orbit coupling, r²SCAN+rVV10 overbound by a mean 7% (0.9 eV). Removal energies haven't been checked against measurements, and aren't etch rates. They can jump by several eV between coverages, with how well the hole heals. Of about 1,600 whose remaining atoms another calculation also reached, a fifth were over 10% lower with the rest in its lowest known form. RPBE's removal energies can be far below the others'. In one test each on Si, TiN and HfO₂, relaxing the slabs in RPBE at its own volume raised them by 1, 5 and 19% (up to 0.65 eV), which closed under a fifth of that difference. A second search, twice as hard and from another seed, ended over 0.05 eV a cell above or below the first in 3 of 78 plain overlayers, and in 33 of 76 rebuilt layers. Those 33 differed by a median 3% of the mean reaction energy (0.04 eV), and four by over 10%. On the same structures and one k-point, VASP differed from our DFT code by a mean 0.7% in both 173 reaction energies (0.01 eV) and 100 removal energies (0.03 eV).", "doubts": ["Some of these results are doubtful; see the notes after them."], "lowest_structure_in_r²SCAN+rVV10": "The added atoms lie on the surface, and break none of its back bonds.", "reaction_energies_eV (negative is downhill)": [{"reaction": "1/2 O₂(g) → O(surface)", "mean_from_the_starting_surface": {"r²SCAN+rVV10": -2.27, "RPBE": -1.71, "rev-vdW-DF2": -2.19}, "methods_on_its_sign": "they agree", "mean_from_1_to_3_in_the_cell": {"r²SCAN+rVV10": -2.27, "RPBE": -1.69, "rev-vdW-DF2": -2.17}}, {"reaction": "O(g) → O(surface)", "mean_from_the_starting_surface": {"r²SCAN+rVV10": -5.11, "RPBE": -4.6, "rev-vdW-DF2": -5.27}, "methods_on_its_sign": "they agree"}, {"reaction": "H₂O(g) → O(surface) + H₂(g)", "mean_from_the_starting_surface": {"r²SCAN+rVV10": 0.21, "RPBE": 0.66, "rev-vdW-DF2": 0.24}, "methods_on_its_sign": "they agree"}], "taking_off_an_atom": {"about": "The energy to take one atom of the surface into the gas, alone or with ligands from within 5 Å. PET-MAD-S ranked up to 12 unlike atoms that have enough within that reach, mostly with only their own and the nearest others, and DFT relaxed what the easiest of those left behind. That had no further search, so each value is an upper bound on its reaction's energy in this cell. A lone atom was taken from a modified site. Bonds and moves are net changes, since a like atom can drop into the hole. Only these products were tried.", "from_this_surface": [{"leaves_as": "Rh(g)", "its_unpaired_electrons_in_r²SCAN+rVV10": 3, "energy_eV": {"r²SCAN+rVV10": 7.46, "RPBE": 6.23, "rev-vdW-DF2": 7.61}, "methods_on_the_sign": "they agree", "bonds_cut": {"Rh–Rh": 9, "Rh–O": 1}, "atoms_tried": 1, "largest_move_of_the_rest_Å": 0.17, "doubts": ["Some of these results are doubtful; see the notes after them."], "notes_on_the_results": {"doubts": ["It's magnetic in r²SCAN+rVV10 (8.3 μB over all atoms) but hardly or not at all in RPBE, so that may be r²SCAN's known excess of magnetism."]}}, {"leaves_as": "RhO₂(g)", "its_unpaired_electrons_in_r²SCAN+rVV10": 1, "energy_eV": {"r²SCAN+rVV10": 7.89, "RPBE": 5.39, "rev-vdW-DF2": 7.11}, "methods_on_the_sign": "they agree", "bonds_cut": {"Rh–Rh": 9, "Rh–O": 6}, "its_ligands": "It had none of its 2 ligands, and took 2 from other atoms.", "atoms_tried": 2, "largest_move_of_the_rest_Å": 0.12, "doubts": ["Some of these results are doubtful; see the notes after them."], "notes_on_the_results": {"doubts": ["It's magnetic in r²SCAN+rVV10 (11.2 μB over all atoms) but hardly or not at all in RPBE, so that may be r²SCAN's known excess of magnetism.", "In r²SCAN+rVV10 the program warned of: unconfirmed state.", "In RPBE the program warned of: unconfirmed state.", "In rev-vdW-DF2 the program warned of: unconfirmed state."]}}], "from_the_starting_surface": [{"leaves_as": "Rh(g)", "its_unpaired_electrons_in_r²SCAN+rVV10": 3, "energy_eV": {"r²SCAN+rVV10": 7.18, "RPBE": 6.11, "rev-vdW-DF2": 7.41}, "methods_on_the_sign": "they agree", "bonds_cut": {"Rh–Rh": 9}, "atoms_tried": 1, "largest_move_of_the_rest_Å": 0.04, "doubts": ["Some of these results are doubtful; see the notes after them."], "notes_on_the_results": {"doubts": ["It's magnetic in r²SCAN+rVV10 (10.7 μB over all atoms) but hardly or not at all in RPBE, so that may be r²SCAN's known excess of magnetism.", "In r²SCAN+rVV10 the program warned of: unconfirmed state.", "In RPBE the program warned of: unconfirmed state.", "In rev-vdW-DF2 the program warned of: unconfirmed state."]}}]}, "the_modified_layer": {"about": "All in r²SCAN+rVV10, as means over each group. For the surface's own atoms, two numbers are the values before and after the modification. Bonds are judged by distance. A back bond joins two of the starting surface's atoms, other than H and terminal groups, and counts as broken once it's 25% longer or another atom has gone into it. ICOHP (more negative for a stronger covalent bond, and not a bond energy) and the bond order ICOBI come from our DFT code's own, still provisional projection, and compare only between bonds of the same elements. Bader's charges are left out where their basins are in doubt. Löwdin's depend on the projection, and show only trends.", "added_atoms": [{"atoms": "3 O, bonded to 3 Rh, in an fcc hollow", "height_over_those_Å": 1.18, "Bader_charge_e": -0.79, "Löwdin_charge_e": -0.62, "O–Rh": {"length_Å": 1.98, "ICOHP_eV": -3.33, "ICOBI": 0.46}}], "lowest_and_highest_added_atom_over_the_starting_top_Å": [1.25, 1.25], "mean_distance_to_the_nearest_like_added_atom_Å": {"O": 5.36}, "the_surface's_atoms": [{"atoms": "9 Rh, bonded to 1 O of the added atoms", "rise_Å": 0.08, "Bader_charge_e": [-0.05, 0.23], "change_of_Löwdin_charge_e": 0.22, "size_of_the_Hirshfeld_moment_μB": [0.26, 0.07], "back_bonds_an_atom": {"before": 9.0, "kept": 9.0}, "kept_back_bonds": {"to": "Rh", "length_Å": [2.668, 2.692], "ICOHP_eV": [-1.27, -1.14], "ICOBI": [0.255, 0.232]}}], "broken_back_bonds_in_the_cell": 0, "the_cell's_net_and_summed_absolute_moments_μB": {"before": [8.81, 10.3], "after": [3.1, 8.5], "note": "5.8 of that last sum lies on the held atoms at the slab's back, and not in the modified layer."}}, "levels_eV": {"work_function_before_and_after": {"r²SCAN+rVV10": [5.24, 5.75], "RPBE": [4.99, 5.42], "rev-vdW-DF2": [5.44, 5.86]}, "its_change": {"r²SCAN+rVV10": 0.51, "RPBE": 0.43, "rev-vdW-DF2": 0.42}}, "other_structures": {"others_that_r²SCAN+rVV10_relaxed_to_within_0.01_to_0.2_eV_a_cell": 1, "some_with_other_sites_or_bonds (which needn't be the next lowest)": [{"r²SCAN+rVV10_energy_above_this_one_eV_a_cell": 0.15, "added_atoms": "2 O bonded to 3 Rh, in an fcc hollow; 1 O bonded to 3 Rh, in an hcp hollow. Broken bonds of the surface's own: 0."}, {"r²SCAN+rVV10_energy_above_this_one_eV_a_cell": 0.25, "added_atoms": "2 O bonded to 3 Rh, in an hcp hollow; 1 O bonded to 3 Rh, in an fcc hollow. Broken bonds of the surface's own: 0."}, {"r²SCAN+rVV10_energy_above_this_one_eV_a_cell": 1.04, "added_atoms": "3 O bonded to 3 Rh. Broken bonds of the surface's own: 47. New ones: 47."}]}, "structure": {"about": "Relaxed in r²SCAN+rVV10, in Cartesian Å, and without its 36 deepest atoms.", "cell": [[9.279, 0.0, 0.0], [-4.639, 8.036, 0.0], [0.0, 0.0, 28.0]], "added": ["O 2.32 4.02 11.95", "O -2.32 6.70 11.95", "O 6.96 1.34 11.95"], "others": ["Rh 1.52 5.40 10.78", "Rh 3.91 4.02 10.78", "Rh 1.52 0.04 10.78", "Rh -0.73 6.70 10.78", "Rh 6.16 2.72 10.78", "Rh -0.73 1.34 10.78", "Rh 1.52 8.00 10.78", "Rh 1.52 2.64 10.78", "Rh 6.16 5.32 10.78", "Rh 3.87 1.34 10.67", "Rh -0.77 4.02 10.67", "Rh 3.87 6.70 10.67", "Rh 0.77 1.34 8.56", "Rh 0.77 6.70 8.56", "Rh 5.41 4.02 8.56", "Rh 7.73 2.68 8.53", "Rh -1.55 8.03 8.53", "Rh 3.09 5.36 8.53", "Rh 5.41 6.70 8.53", "Rh -1.55 5.36 8.53", "Rh 0.77 4.02 8.53", "Rh 3.09 2.68 8.53", "Rh 5.41 1.34 8.53", "Rh 3.09 8.03 8.53"]}, "notes_on_the_results": {"doubts": ["It's magnetic in r²SCAN+rVV10 (8.5 μB over all atoms) but hardly or not at all in RPBE, so that may be r²SCAN's known excess of magnetism.", "Of the starting surface: It's magnetic in r²SCAN+rVV10 (10.3 μB over all atoms) but hardly or not at all in RPBE, so that may be r²SCAN's known excess of magnetism."]}, "run_times": ["r²SCAN+rVV10 relaxation of the starting surface in our DFT code, with other functionals' single points (60 atoms): 2,460 s on 16 vCPUs (AMD EPYC).", "r²SCAN+rVV10 relaxations of a gas in our DFT code, with other functionals' single points, 6 runs (1 to 3 atoms): 29 to 2,638 s each on 8 vCPUs (AMD EPYC).", "relaxations with the treatment undone, on the learned potential PET-MAD-S (1.6): 14 s on 32 vCPUs (AMD EPYC).", "r²SCAN+rVV10 relaxations of the surfaces that products leave behind, in our DFT code, with other functionals' single points, 2 runs (59 to 60 atoms): 1,596 to 11,934 s each on 32 vCPUs (AMD EPYC, Intel Xeon).", "basin hopping on the learned potentials PET-MAD-XS and PET-MAD-S (1.6), 2 runs (63 atoms): 879 to 934 s each on 16 vCPUs (AMD EPYC).", "r²SCAN+rVV10 relaxations of a coverage's candidates in our DFT code, with other functionals' single points, 2 runs (63 atoms): 5,554 to 23,564 s each on 32 vCPUs (Intel Xeon).", "relaxations with a learned potential, and not DFT (63 atoms): 1 s on one shared H100."]}